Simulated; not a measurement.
{"formula": "Sr3B6O11F2", "space_group": "P2_1", "property": "electric field gradients and quadrupole couplings", "method": {"name": "r²SCAN", "program": "dft", "known_error": "In our tests on 74 crystals, 83 quadrupole couplings of various elements lay typically 10% from the measured ones, and within 25% four times in five, though small ones can be far off."}, "notes": ["The gradients are for atoms at rest. Vzz is the tensor's principal value of largest size. A coupling is the size of eQVzz/h, for the isotope's tabulated quadrupole moment Q (Stone, IAEA, INDC(NDS)-0833, 2021). A site's number counts its element's sites in the structure's order.", "The remaining notes are on the crystal's structure and ground state.", "The gap in r²SCAN is typically 20 to 30% too narrow, by our tests."], "caution": "Some of these results are doubtful; see the notes after them.", "values": {"sites": {"Sr1": {"Vzz_1e21_V_per_m2": 5.98, "asymmetry": 0.59, "isotope": "87Sr", "quadrupole_coupling_size_MHz": 44.1, "highest_NQR_line_MHz": 7.14}, "Sr2": {"Vzz_1e21_V_per_m2": -4.67, "asymmetry": 0.62, "isotope": "87Sr", "quadrupole_coupling_size_MHz": 34.4, "highest_NQR_line_MHz": 5.56}, "Sr3": {"Vzz_1e21_V_per_m2": 7.4, "asymmetry": 0.64, "isotope": "87Sr", "quadrupole_coupling_size_MHz": 54.5, "highest_NQR_line_MHz": 8.78}, "B1": {"Vzz_1e21_V_per_m2": 2.72, "asymmetry": 0.1, "Vzz_axis": "at 90° to its shortest bond (to O)", "isotope": "11B", "quadrupole_coupling_size_MHz": 2.67, "highest_NQR_line_MHz": 1.34}, "B2": {"Vzz_1e21_V_per_m2": 0.49, "asymmetry": 0.3, "Vzz_axis": "towards a neighbouring O", "isotope": "11B", "quadrupole_coupling_size_MHz": 0.484, "highest_NQR_line_MHz": 0.246}, "B3": {"Vzz_1e21_V_per_m2": 0.52, "asymmetry": 0.25, "Vzz_axis": "towards a neighbouring O", "isotope": "11B", "quadrupole_coupling_size_MHz": 0.505, "highest_NQR_line_MHz": 0.255}, "B4": {"Vzz_1e21_V_per_m2": -0.55, "asymmetry": 0.93, "Vzz_axis": "at 41° to its shortest bond (to O)", "isotope": "11B", "quadrupole_coupling_size_MHz": 0.541, "highest_NQR_line_MHz": 0.307}, "B5": {"Vzz_1e21_V_per_m2": 2.58, "asymmetry": 0.07, "Vzz_axis": "at 88° to its shortest bond (to O)", "isotope": "11B", "quadrupole_coupling_size_MHz": 2.53, "highest_NQR_line_MHz": 1.27}, "B6": {"Vzz_1e21_V_per_m2": -0.49, "asymmetry": 0.49, "Vzz_axis": "at 18° to its shortest bond (to O)", "isotope": "11B", "quadrupole_coupling_size_MHz": 0.481, "highest_NQR_line_MHz": 0.25}, "O1": {"Vzz_1e21_V_per_m2": 9.25, "asymmetry": 0.47, "isotope": "17O", "quadrupole_coupling_size_MHz": 5.73, "highest_NQR_line_MHz": 1.65}, "O2": {"Vzz_1e21_V_per_m2": 7.22, "asymmetry": 0.09, "isotope": "17O", "quadrupole_coupling_size_MHz": 4.47, "highest_NQR_line_MHz": 1.34}, "O3": {"Vzz_1e21_V_per_m2": 9.16, "asymmetry": 0.61, "isotope": "17O", "quadrupole_coupling_size_MHz": 5.67, "highest_NQR_line_MHz": 1.6}, "O4": {"Vzz_1e21_V_per_m2": 7.99, "asymmetry": 0.42, "isotope": "17O", "quadrupole_coupling_size_MHz": 4.94, "highest_NQR_line_MHz": 1.44}, "O5": {"Vzz_1e21_V_per_m2": 10.4, "asymmetry": 0.31, "isotope": "17O", "quadrupole_coupling_size_MHz": 6.44, "highest_NQR_line_MHz": 1.9}, "O6": {"Vzz_1e21_V_per_m2": -8.4, "asymmetry": 0.98, "isotope": "17O", "quadrupole_coupling_size_MHz": 5.2, "highest_NQR_line_MHz": 1.38}, "O7": {"Vzz_1e21_V_per_m2": 7.49, "asymmetry": 0.32, "isotope": "17O", "quadrupole_coupling_size_MHz": 4.64, "highest_NQR_line_MHz": 1.36}, "O8": {"Vzz_1e21_V_per_m2": 7.51, "asymmetry": 0.09, "isotope": "17O", "quadrupole_coupling_size_MHz": 4.65, "highest_NQR_line_MHz": 1.39}, "O9": {"Vzz_1e21_V_per_m2": 9.18, "asymmetry": 0.44, "isotope": "17O", "quadrupole_coupling_size_MHz": 5.68, "highest_NQR_line_MHz": 1.64}, "O10": {"Vzz_1e21_V_per_m2": 9.08, "asymmetry": 0.71, "isotope": "17O", "quadrupole_coupling_size_MHz": 5.62, "highest_NQR_line_MHz": 1.56}, "O11": {"Vzz_1e21_V_per_m2": 8.2, "asymmetry": 0.64, "isotope": "17O", "quadrupole_coupling_size_MHz": 5.07, "highest_NQR_line_MHz": 1.42}, "F1": {"Vzz_1e21_V_per_m2": -0.77, "asymmetry": 0.87}, "F2": {"Vzz_1e21_V_per_m2": -1.58, "asymmetry": 0.65}}}, "structure": {"cell": {"a": 6.386, "b": 8.251, "c": 9.391, "beta": 101.55}, "sites": [["Sr", "2a", 0.0192, 0, 0.2369], ["Sr", "2a", 0.4354, 0.6391, 0.4683], ["Sr", "2a", 0.4536, 0.1555, 0.9474], ["B", "2a", 0.0094, 0.3154, 0.4439], ["B", "2a", 0.0698, 0.6382, 0.1436], ["B", "2a", 0.1044, 0.8607, 0.9369], ["B", "2a", 0.1078, 0.0988, 0.6272], ["B", "2a", 0.27, 0.3782, 0.2101], ["B", "2a", 0.3289, 0.8543, 0.7334], ["O", "2a", 0.0135, 0.1935, 0.7277], ["O", "2a", 0.0518, 0.4772, 0.4487], ["O", "2a", 0.0779, 0.0367, 0.9571], ["O", "2a", 0.0881, 0.292, 0.1628], ["O", "2a", 0.136, 0.7843, 0.079], ["O", "2a", 0.1622, 0.2111, 0.5148], ["O", "2a", 0.1809, 0.7518, 0.6281], ["O", "2a", 0.2726, 0.5435, 0.2003], ["O", "2a", 0.2959, 0.8265, 0.8785], ["O", "2a", 0.3075, 0.0237, 0.692], ["O", "2a", 0.4518, 0.295, 0.2727], ["F", "2a", 0.3357, 0.4404, 0.9021], ["F", "2a", 0.3722, 0.9209, 0.3884]], "relaxed_in": "r²SCAN", "starting_structure": "a measured one from the Crystallography Open Database"}, "ground_state": {"method": "r²SCAN", "program": "dft", "energy_above_hull_meV_per_atom": 0, "magnetic_order": "none"}, "notes_on_the_results": {"notes": ["By Löwdin's projections, B1's p orbital along the axis of Vzz holds 0.51 electrons, and the two across it 0.63 each on average; B4's p orbital along the axis of Vzz holds 0.61 electrons, and the two across it 0.58 each on average; B5's p orbital along the axis of Vzz holds 0.53 electrons, and the two across it 0.63 each on average. These counts move charge from anions to cations, so they compare only between sites with like neighbours, and to about 0.03 electron. In our tests an imbalance of under 0.2 electron followed the gradient poorly.", "Where the asymmetry is near 1, Vzz's sign and axis say little."]}, "run_times": {"this_property": ["r²SCAN single point with electric field gradients (44 atoms, 90 k-points): 29 s on 16 vCPUs (Intel Xeon).", "r²SCAN single point (44 atoms, 90 k-points): 52 s on 16 vCPUs (AMD EPYC).", "Together these used 22 vCPU-minutes."]}}